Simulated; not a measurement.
{"formula": "TiCuAuIn", "space_group": "F-43m", "property": "Mössbauer parameters", "of": {"nucleus": "197Au"}, "method": {"name": "r²SCAN", "program": "dft", "known_error": "Those of linear gold(I) were 11 to 38% too small, and those of square-planar gold(III) up to 1.9 mm/s off, most of all where the measured one is near zero. These runs use the DFT code's usual PAW data, as the ground state did."}, "notes": ["The hyperfine field rests on the calculated magnetic order, leaves out its orbital and dipolar parts, which can be as large, and isn't given as a value. It has hardly been tested at this nucleus, and may be several times off.", "Spin–orbit coupling is left out, which can move the gradients at and beside Au and In. In our tests it moved some heavy elements' by next to nothing, and Bi's in Bi₂Se₃ by over half.", "The gradients are those of the magnetic state, whose order, uneven filling of the orbitals or slight distortion can give a site a gradient or an asymmetry that the structure's symmetry forbids.", "The line was fitted to shifts from −1.47 to +2.45 mm/s, so one outside that range may be further off."], "caution": "The crystal's structure or ground state is in some doubt; see the notes after the results.", "values": {"sites": {"Au": {"isomer_shift_mm_per_s": null, "quadrupole_splitting_mm_per_s": -0.05, "Vzz_1e21_V_per_m2": -0.5, "asymmetry": 0, "Vzz_axis": "along ⟨100⟩", "contact_hyperfine_field_T": null}}}, "structure": {"cell": {"a": 6.433}, "sites": [["Ti", "4a", 0, 0, 0], ["Cu", "4c", 0.25, 0.25, 0.25], ["Au", "4d", 0.75, 0.75, 0.75], ["In", "4b", 0.5, 0.5, 0.5]], "relaxed_in": "r²SCAN", "starting_structure": "a calculated one from the Open Quantum Materials Database"}, "ground_state": {"method": "r²SCAN", "program": "dft", "energy_above_hull_meV_per_atom": 66, "magnetic_order": "antiferromagnetic", "kind_of_order_is_decided_in_this_method": false}, "notes_on_the_results": {"notes": ["The parameters are for atoms at rest. Velocities are for the γ ray of 77.3 keV. The splitting has the sign of eQVzz, for the ground level's tabulated quadrupole moment Q of +547 mb (Stone, IAEA, INDC(NDS)-0833, 2021).", "At Au the isomer shift comes out as +3.90 mm/s.", "At Au, a coarser mesh of k-points changes the quadrupole splitting by 0.01 mm/s.", "At Au the calculation gives a contact hyperfine field of zero.", "By Löwdin's projections in the DFT code, Au's d orbitals hold 9.58 electrons, and dxy + dx²−y² − (dxz + dyz)/2 − dz² is +0.01, with z along the axis of Vzz. These counts move charge from anions to cations, so they compare only between sites with like neighbours, and to about 0.03 electron. A positive imbalance makes Vzz more positive, but uneven p orbitals, which aren't counted, often outweigh it.", "The isomer shift is against a source in Pt, from the density at the nucleus by a straight line that is fitted to the measured shifts of 12 sites. It misses those by nearly a fifth of their range, so the shift isn't given as a value.", "The structure's symmetry would allow no gradient at Au, but the magnetic order, or a distortion too slight to be shown, breaks that symmetry.", "The remaining notes are on the crystal's structure and ground state.", "The magnetic order is undecided, since the lowest states are too close to rank with confidence. Only some starts reach its moments, and DFT often gives such a metal moments that the real one lacks, so this one's may not be real.", "In its magnetic order, a distortion strains the crystal by up to 2.1%, which is averaged out in the structure that is given."]}, "run_times": {"this_property": ["r²SCAN single point with electric field gradients (8 atoms, 2,916 k-points, spin-polarised): 3.6 min on 16 vCPUs (Intel Xeon).", "r²SCAN single point with electric field gradients on a coarser k-mesh as a check (8 atoms, 1,372 k-points, spin-polarised): 2.0 min on 4 vCPUs (Intel Xeon).", "r²SCAN single point (8 atoms, 1,728 k-points, spin-polarised): 64 s on 16 vCPUs (AMD EPYC).", "Together these used 83 vCPU-minutes."]}}